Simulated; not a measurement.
{"formula": "Sc2MgZr2", "space_group": "P-3m1", "property": "Bader charges", "method": {"name": "r²SCAN, with Bader's analysis of an all-electron density by linearised augmented plane waves (LAPW), on the structure that was relaxed by PAW", "program": "The DFT code, after a first analysis in the DFT code", "known_error": "LAPW is used since a first analysis by PAW showed a very flat density between the atoms. There a small change of the density can create, remove or multiply the electrons outside the atoms, and the DFT code warns that even a small error or strain can change an atom's charge by over 1 e. We give no figure for LAPW's own error, and these values are for one functional, one volume and one k-mesh, and for its default basis. A larger basis can still change or remove a faint maximum."}, "notes": ["A Bader charge is not an oxidation state: in a salt it's usually smaller, and in an alloy it also counts how the atoms share the space.", "Our own script averages the atoms' charges, and gives any maximum of the density on a bond between two like atoms of a non-metal or metalloid to those atoms.", "Electrons between the atoms, as in an electride, count as an atom's unless the density has a maximum there."], "caution": "The crystal's structure or ground state is in some doubt; see the notes after the results.", "structure": {"cell": {"a": 3.259, "c": 13.075}, "sites": [["Sc", "2d", "1/3", "2/3", 0.2056], ["Mg", "1a", 0, 0, 0], ["Zr", "2d", "1/3", "2/3", 0.598]], "relaxed_in": "r²SCAN", "starting_structure": "a calculated one from the Alexandria database"}, "values": {"mean_charges_e": {"Sc": 0.82, "Mg": -0.55, "Zr": -0.52}, "mean_basin_volumes_Å3": {"Sc": 18.0, "Mg": 28.0, "Zr": 27.9}, "electrons_outside_the_atoms_per_formula_unit": 0.05}, "ground_state": {"method": "r²SCAN", "program": "dft", "energy_above_hull_meV_per_atom": 45, "magnetic_order": "antiferromagnetic"}, "notes_on_the_results": {"notes": ["The density has maxima away from the nuclei, whose 0.05 electrons per formula unit belong to no atom.", "Those maxima are faint: on the way to a nearby nucleus the density falls by at most 0.0019%. The charges of a formula unit's atoms add up to the electrons outside the atoms, and so depend on them too.", "A run by PAW on the same build, with a cutoff of 700 eV, has 0.04 electrons per formula unit outside the atoms, and the same charges within 0.02 e.", "The LAPW run was spin-polarised, and its cell of 5 atoms ended with an absolute magnetisation of 1.15 μB, for the first analysis's 1.14. Its warning lost_moment compares with the moments that it began with.", "The remaining notes are on the crystal's structure and ground state.", "DFT often gives a metal weak moments that the real one lacks, so this one's may not be real."]}, "run_times": {"this_property": ["r²SCAN single point with Bader charges (5 atoms, 900 k-points, spin-polarised): 1.7 min on 4 vCPUs (AMD EPYC).", "r²SCAN all-electron LAPW single point with Bader charges (5 atoms, 900 k-points, spin-polarised): 4.0 min on 4 vCPUs (Intel Xeon).", "r²SCAN single point with Bader charges (5 atoms, 900 k-points, spin-polarised, 700 eV cutoff): 2.3 min on 4 vCPUs (Intel Xeon).", "Together these used 32 vCPU-minutes."]}}